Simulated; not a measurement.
{"formula": "Ni3In", "space_group": "I4/mmm", "property": "Bader charges", "method": {"name": "r²SCAN, with Bader's analysis of the density", "program": "our DFT code", "known_error": "In our tests on over 100 crystals, our DFT code's and VASP's mean charges of an element differed by 0.01 e in the median, and by about 0.3 e at most, in perchlorates, where our DFT code's match a calculation with all the electrons."}, "notes": ["Sites are numbered by element in the order of the structure's list, and are given only where an element's atoms differ by 0.05 e or more.", "A Bader charge is not an oxidation state: in a salt it's usually smaller, and in an alloy it also counts how the atoms share the space.", "Our own script averages the atoms' charges, and gives any maximum of the density on a bond between two like atoms of a non-metal or metalloid to those atoms.", "Electrons between the atoms, as in an electride, count as an atom's unless the density has a maximum there."], "caution": "The crystal's structure or ground state is in some doubt; see the notes after the results.", "values": {"mean_charges_e": {"Ni": -0.16, "In": 0.49}, "charges_of_unlike_sites_e": {"Ni1": -0.12, "Ni2": -0.19}, "mean_basin_volumes_Å3": {"Ni": 12.1, "In": 14.3}}, "structure": {"cell": {"a": 3.796, "c": 7.018}, "sites": [["Ni", "2a", 0, 0, 0], ["Ni", "4d", 0, 0.5, 0.25], ["In", "2b", 0, 0, 0.5]], "relaxed_in": "r²SCAN", "starting_structure": "a calculated one from the Open Quantum Materials Database"}, "ground_state": {"method": "r²SCAN", "program": "our DFT code", "energy_above_hull_meV_per_atom": 87, "magnetic_order": "antiferromagnetic", "kind_of_order_is_decided_in_this_method": false}, "notes_on_the_results": {"notes": ["The remaining notes are on the crystal's structure and ground state.", "Another structure of this formula, one from the Materials Project in space group P6_3/mmc, lies 36 meV per atom below the crystal.", "The magnetic order is undecided, since the lowest states are too close to rank with confidence. DFT often gives a metal weak moments that the real one lacks, so this one's may not be real.", "In its magnetic order, a distortion strains the crystal by up to 0.3% and shifts atoms by up to 0.02 Å, which is averaged out in the structure that is given."]}, "run_times": {"this_property": ["Our DFT code, r²SCAN single point with Bader charges (8 atoms, 2,400 k-points, spin-polarised): 3.0 min on 16 vCPUs (Intel Xeon)."]}}